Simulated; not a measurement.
{"formula": "Ag2NiScF7", "space_group": "Imm2", "property": "electronic permittivity and Born charges", "method": {"name": "HSE06 perturbation theory, with the ions held, on the structure from r²SCAN+U (U = 2.4 eV on Ni), in its magnetic order", "program": "dft", "known_error": "In our tests of HSE06 on 15 magnetic insulators, beside four in which it gave no value or didn't finish, the electronic permittivity was typically 6% from the measured one, and no crystal's mean error was much over 10%, except in two compounds of Eu, whose values were 20 and 51% too high."}, "notes": ["The indices and the reflectance, at normal incidence, hold well below the gap and above the vibrations, and the polarisability is by Clausius and Mossotti's relation. A single permittivity is a mean over directions, and the single index and the reflectance follow from the mean electronic permittivity. The principal indices are listed lowest first, and the birefringence is their spread.", "Tensors have x along a and y in the plane of a and b, and a Born tensor is that of the atom at its site's listed position, with a row for each direction of the field. An element's sites are numbered in the structure's order.", "The structure's stability wasn't tested in HSE06.", "The remaining notes are on the crystal's structure and ground state.", "In our tests on five chlorides and bromides, the gap in r²SCAN with a U was up to 1.5 eV too narrow. We have tested no fluoride, whose gap may be several eV too narrow.", "r²SCAN+U can choose the wrong magnetic order, or give one to a crystal that really has none."], "values": {"electronic_permittivity": 2.47, "refractive_index": 1.57, "principal_refractive_indices": [1.563, 1.57, 1.583], "birefringence": 0.02, "reflectance_below_the_gap": 0.049, "electronic_polarisability_Å3_per_formula_unit": 11.9, "electronic_permittivity_tensor": [[2.51, 0, 0], [0, 2.46, 0], [0, 0, 2.44]], "born_charges_e": [{"site": "Ag1", "mean": 1.36, "tensor": [[1.47, 0, 0.13], [0, 1.43, 0], [0.15, 0, 1.17]]}, {"site": "Ag2", "mean": 1.37, "tensor": [[1.42, 0, 0], [0, 1.28, 0.09], [0, 0.1, 1.42]]}, {"site": "Ni", "mean": 2.22, "tensor": [[2.19, 0, -0.02], [0, 2.22, 0], [0.03, 0, 2.24]]}, {"site": "Sc", "mean": 3.68, "tensor": [[3.82, 0, 0], [0, 3.69, -0.22], [0, -0.18, 3.52]]}, {"site": "F1", "mean": -1.14, "tensor": [[-1.64, 0, 0], [0, -0.89, 0], [0, 0, -0.9]]}, {"site": "F2", "mean": -1.16, "tensor": [[-1.6, 0, 0], [0, -1.02, 0], [0, 0, -0.87]]}, {"site": "F3", "mean": -1.27, "tensor": [[-1.0, 0, 0], [0, -1.23, 0.3], [0, 0.3, -1.58]]}, {"site": "F4", "mean": -1.25, "tensor": [[-1.02, 0, 0], [0, -1.18, 0.22], [0, 0.21, -1.56]]}, {"site": "F5", "mean": -1.23, "tensor": [[-1.36, 0.37, 0.21], [0.37, -1.29, -0.39], [0.2, -0.38, -1.06]]}, {"site": "F6", "mean": -1.24, "tensor": [[-1.27, -0.39, -0.18], [-0.39, -1.34, -0.28], [-0.16, -0.29, -1.11]]}]}, "structure": {"cell": {"a": 7.432, "b": 10.525, "c": 7.778}, "sites": [["Ag", "4c", 0.2421, 0, 0], ["Ag", "4d", 0, 0.2658, 0.2105], ["Ni", "4c", 0.2481, 0, 0.4618], ["Sc", "4d", 0, 0.2481, 0.7148], ["F", "2a", 0, 0, 0.371], ["F", "2b", 0, 0.5, 0.0482], ["F", "4d", 0, 0.1545, 0.944], ["F", "4d", 0, 0.3487, 0.4907], ["F", "8e", 0.1978, 0.1325, 0.6392], ["F", "8e", 0.1999, 0.3666, 0.7848]], "relaxed_in": "r²SCAN+U (U = 2.4 eV on Ni)", "starting_structure": "a calculated one from the Materials Cloud three-dimensional crystals database, as copied in the data set Massive Atomic Diversity"}, "ground_state": {"method": "r²SCAN+U", "program": "dft", "energy_above_hull_meV_per_atom": 14, "magnetic_order": "antiferromagnetic"}, "run_times": {"this_property": ["HSE06 single point (22 atoms, 16 k-points, spin-polarised): 94 s on 16 vCPUs (AMD EPYC).", "HSE06 DFPT permittivity and Born charges with their ground state (22 atoms, 16 k-points, spin-polarised): 17 min on 32 vCPUs (AMD EPYC).", "Together these used 9.6 vCPU-hours."]}}